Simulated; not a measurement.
{"formula": "SrAu2Br8", "space_group": "I422", "property": "orbital make-up of the electronic states", "method": {"name": "r²SCAN+rVV10, with Löwdin's projections of the states", "program": "our DFT code", "known_error": "In our tests on 61 crystals, our DFT code and VASP agreed within 0.05 eV on a centre and 1 point on a share nine times in ten, but another choice of orbitals often changes a share by 10 to 60% of itself, and typically moves a centre by 0.1 eV, or by 0.3 for an early metal's d and 0.7 for a metal's p."}, "notes": ["Our DFT code projects the states on free atoms' orbitals, made orthogonal by Löwdin's method, and our own script averages over energy, so counts and shares are approximate.", "A shell's centre is the mean energy of the middle 80% of its filled states, over all its element's atoms, and its marks are the means around their 10% and 90% points. Its count includes its share of the bonds, so a formally empty shell has one too.", "Energies are from the valence-band top, and states are counted down to −12 eV, or −17 for Br 4p. A shell may have gaps between its marks, so its centre is a mean and needn't be a level. Weight in a distant band can pull a mark far out, and the centre too.", "The shares of the highest filled and the lowest empty state are means over any states that are degenerate with them. Those within 0.3 eV can differ, since a flatter band nearby can outweigh that state.", "The rest of the states lies in shells that aren't named, such as most elements' outer s, or in no orbital, as between the atoms. Most metals' empty p shells aren't projected on, so their neighbours' counts and shares take in part of that weight.", "The empty d shell of Sr is projected on for the shares, and not for the counts.", "The d shell of Sr is wide enough to take in part of the neighbours' states, so its weight in the filled states can be too high.", "These states are calculated without spin–orbit coupling, which would split Au 5d and Br 4p."], "caution": "The crystal's structure or ground state is in some doubt; see the notes after the results.", "values": {"filled_shells": {"Au 5d": {"electrons_per_atom": 9.2, "centre_eV": -3.8, "lower_mark_eV": -5.4, "upper_mark_eV": -1.5}, "Br 4p": {"electrons_per_atom": 5.4, "centre_eV": -1.67, "lower_mark_eV": -4.4, "upper_mark_eV": -0.3}}, "shares_within_0.3_eV_of_the_valence_band_top_percent": {"Br 4p": 97, "Au 5d": 2, "Sr 4d": 1, "the rest": 1}, "shares_within_0.3_eV_of_the_conduction_band_bottom_percent": {"Br 4p": 65, "Au 5d": 28, "Sr 4d": 3, "the rest": 5}, "shares_of_the_highest_filled_state_percent": {"Br 4p": 98, "Au 5d": 1}, "shares_of_the_lowest_empty_state_percent": {"Br 4p": 62, "Au 5d": 28, "Sr 4d": 5, "the rest": 5}}, "structure": {"cell": {"a": 7.276, "c": 12.896}, "sites": [["Sr", "2a", 0, 0, 0], ["Au", "4d", 0, 0.5, 0.25], ["Br", "16k", 0.1645, 0.3195, 0.6184]], "relaxed_in": "r²SCAN+rVV10", "starting_structure": "a calculated one from the Alexandria database"}, "ground_state": {"method": "r²SCAN+rVV10", "program": "our DFT code", "energy_above_hull_meV_per_atom": 17, "magnetic_order": "none"}, "notes_on_the_results": {"notes": ["The remaining notes are on the crystal's structure and ground state.", "In our tests on compounds of Rh, Ir, Pd, Pt or Au with oxygen or a halogen, so narrow a gap in r²SCAN+rVV10 was typically 45 to 65% narrower than HSE06's, which may itself be too wide."]}, "run_times": {"this_property": ["Our DFT code, r²SCAN+rVV10 single point with density of states, 2 runs (11 atoms, 5×5×5 k-mesh, 9×9×9 k-mesh for the density of states): 37 to 55 s each on 16 vCPUs (Intel Xeon).", "Of these, the runs added for the analysis of the shells (methods run: r²SCAN+rVV10) used 9.9 vCPU-minutes.", "Of these, the runs added for the analysis of the band edges (methods run: r²SCAN+rVV10) used 15 vCPU-minutes.", "A calculation may also rest on runs that weren't added for it."]}}